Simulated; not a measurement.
{"material": "amorphous Mo₄₄B₂₆Zn₁₈Al₁₂", "nominal_atomic_percent": {"Al": 12.0, "B": 26.0, "Mo": 44.0, "Zn": 18.0}, "how_its_cells_were_made": "The learned potential PET-MAD-S 1.6 cooled 6 melts of about 100 atoms (starting temperature 3400 to 3600 K) at 93 to 99 K/ps, with its pressure corrected to DFT's, to 45% of their starting temperature, and then to 300 K in a few ps. VASP, in r²SCAN at one k-point, without spin, then relaxed each glass's atoms and volume at 0 K. So fast a quench leaves more disorder than a real glass has, and the composition may really crystallise or unmix.", "cell": "Number 5 of 6. One cell's values scatter about the glass's.", "atoms_in_the_cell": {"Al": 12, "B": 26, "Mo": 44, "Zn": 18}, "structure": {"method": "A learned potential's quench, relaxed in r²SCAN by VASP.", "cubic_cell_side_angstrom": 10.914, "positions_angstrom": {"Al": [[9.73, 5.75, 6.65], [1.6, 2.23, 8.99], [2.78, 3.77, 2.27], [9.56, 0.26, 4.12], [10.28, 1.36, 9.77], [5.18, 8.41, 4.4], [1.89, 5.03, 9.51], [4.83, 1.52, 6.37], [4.94, 5.93, 3.43], [3.64, 3.3, 7.86], [7.61, 10.33, 1.55], [5.72, 1.32, 1.41]], "B": [[1.05, 3.64, 4.56], [8.1, 3.83, 9.6], [5.6, 7.62, 0.32], [9.09, 7.57, 0.7], [3.03, 9.65, 8.05], [0.79, 2.18, 5.47], [5.61, 1.45, 10.12], [7.64, 3.98, 2.31], [4.33, 7.99, 7.89], [9.16, 3.77, 3.2], [4.29, 7.56, 1.59], [2.61, 9.97, 9.82], [6.07, 8.47, 8.21], [6.62, 5.32, 2.18], [6.39, 2.53, 4.77], [3.86, 7.26, 10.81], [6.11, 10.66, 10.81], [0.06, 2.13, 7.16], [9.57, 5.33, 4.42], [1.2, 6.94, 10.73], [4.14, 6.4, 5.3], [7.32, 3.06, 6.19], [5.29, 4.91, 7.72], [3.56, 10.82, 0.23], [8.94, 5.52, 9.2], [0.23, 5.08, 5.09]], "Mo": [[7.41, 4.64, 4.57], [8.04, 7.11, 4.89], [2.36, 8.75, 0.77], [7.43, 0.88, 5.87], [7.82, 1.9, 3.05], [3.15, 1.09, 2.15], [7.81, 1.29, 10.44], [4.94, 9.73, 1.75], [2.39, 7.7, 9.15], [6.42, 0.01, 8.5], [4.66, 9.2, 9.81], [1.45, 0.51, 0.14], [3.32, 5.89, 7.32], [10.42, 5.55, 0.02], [9.65, 3.23, 5.51], [8.02, 7.32, 8.18], [3.78, 2.53, 0.02], [2.13, 0.77, 6.72], [1.31, 4.01, 6.84], [10.19, 7.65, 9.47], [6.14, 2.77, 8.4], [8.61, 2.04, 7.87], [2.93, 2.53, 4.66], [5.02, 4.19, 5.67], [2.95, 8.17, 6.09], [6.65, 7.65, 2.24], [0.26, 4.84, 2.76], [10.86, 7.17, 4.45], [10.34, 3.88, 8.66], [8.81, 5.99, 2.38], [0.89, 10.16, 8.55], [4.86, 9.86, 6.83], [0.25, 7.49, 1.74], [5.38, 3.41, 2.9], [0.13, 2.3, 2.98], [2.39, 5.47, 4.56], [7.53, 6.02, 10.85], [3.78, 0.8, 8.91], [5.86, 6.89, 6.47], [9.18, 3.39, 0.85], [5.32, 6.43, 9.25], [7.33, 8.75, 10.3], [4.86, 5.48, 0.82], [7.53, 4.8, 7.57]], "Zn": [[0.89, 6.93, 7.13], [0.95, 3.24, 0.44], [9.76, 0.84, 1.35], [9.15, 8.65, 2.88], [9.81, 8.46, 6.69], [6.43, 3.5, 0.17], [5.4, 0.77, 3.85], [2.49, 6.23, 1.92], [7.39, 9.23, 6.41], [7.23, 9.86, 3.96], [10.08, 9.66, 0.14], [0.53, 10.13, 2.33], [3.49, 10.4, 4.52], [2.26, 8.35, 3.47], [9.02, 10.1, 8.63], [10.09, 0.22, 6.59], [1.34, 0.46, 4.22], [0.76, 9.49, 5.6]]}}, "density": {"method": "The volume that VASP's r²SCAN gave after the learned potential's quench.", "known_error": "Against 31 measured amorphous metals it was 3% high on average, and its root-mean-square error in a change was 9%.", "g_per_cm3": 7.67}, "resistivity": {"method": "Calculated by the Kubo–Greenwood formula, in r²SCAN without spin, by our plane-wave PAW DFT code, at 500 eV on a shifted 3×3×3 mesh. The formula's delta function is broadened to a half-width of 0.1 eV at 1/e of its height. The conductivity is averaged over the axes. The structure is VASP's relaxed one, with no thermal motion, so the temperature enters only by the Fermi function. Spin–orbit coupling, localisation beyond the cell, and a real sample's impurities, voids and surfaces are left out.", "known_error": "It narrowly missed our bar on 93 measured amorphous metals with under 40% of Mn, Fe and Co. It was about 10% low on average, and the root-mean-square error of the logarithm was 26% (32% among films), against 53% for one constant. By a split made afterwards, the 71 that are based on transition metals give 21% against 28%, with 83% of clearly different pairs in the right order, where our bar is 85%. All ten that measure over 300 µΩ cm came out at 0.4 to 0.7 of that. Only one of the 93 held nitrogen, and none was a boride or phosphide of an early transition metal.", "at_300_k_microohm_cm": 176.0, "at_other_broadenings_microohm_cm": {"0.05 eV": 183.0, "0.2 eV": 179.0, "0.4 eV": 168.0}, "notes_on_the_results": {"cautions": ["Among the checked alloys that were calculated at 100 to 200 µΩ cm, one constant did as well as this method (22%), so a small difference from another such alloy may not be real."]}}, "density_of_states": {"method": "Our sums over the same levels, in r²SCAN without spin, by our plane-wave PAW DFT code, each broadened by exp(−x²/s²) with s = 0.15 eV, and counting both spins.", "known_error": "It wasn't checked against measurements. A measured Sommerfeld coefficient is larger than the bare one, by the electrons' coupling to vibrations and spins.", "at_the_fermi_level_per_ev_and_atom": 0.45}, "run_times": ["r²SCAN ground state and Kubo–Greenwood sums in our DFT code (100 atoms): 132 s on 16 vCPUs (AMD EPYC)."]}